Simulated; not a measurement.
{"formula": "HfPdSn", "space_group": "P6_3mc", "property": "band gap", "method": {"name": "HSE06, without phonons or spin–orbit coupling", "program": "dft", "known_error": "In our tests HSE06 closed several narrow gaps, of up to 0.3 eV, and an optical one of 0.75 eV. A zero can also be false where the real crystal has a lower symmetry."}, "values": {"band_gap_eV": 0.0, "band_gap_with_spin_orbit_eV": null}, "structure": {"cell": {"a": 4.478, "c": 6.899}, "sites": [["Hf", "2a", 0, 0, 0], ["Pd", "2b", "1/3", "2/3", 0.15], ["Sn", "2b", "1/3", "2/3", 0.76]], "relaxed_in": "r²SCAN", "starting_structure": "a calculated one from the Open Quantum Materials Database"}, "ground_state": {"method": "r²SCAN", "program": "dft", "energy_above_hull_meV_per_atom": 100, "band_gap_eV": 0.0, "band_gap_with_spin_orbit_eV": 0.0, "magnetic_order": "none"}, "notes_on_the_results": {"notes": ["HSE06 with spin–orbit coupling wasn't run, since so plain a metal would have no gap with it either.", "The remaining notes are on the crystal's structure and ground state.", "The crystal lies 100 meV per atom above another structure of this formula, a measured one (COD 1527754) in space group F-43m."]}, "run_times": {"this_property": ["HSE06 single point with band energies (6 atoms, 144 k-points, bands at 1 k-point): 26 s on 16 vCPUs (Intel Xeon)."]}}